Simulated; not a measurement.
{"formula": "SrMg2GaSi", "space_group": "I4mm", "property": "relaxed structure and formation energy", "method": {"name": "r²SCAN", "program": "dft", "known_error": "On alloys and other crystals with few anions or none in our tests, it missed measured formation enthalpies by 0.05 eV per atom and volumes by 1.5% on average. Its competing phases and elements may have used one too. Put on one zero, their energies agreed within 0.13 meV per atom in nine of ten, but about one magnetic run in fifty ended in another state."}, "notes": ["A learned potential took the relaxation's first steps, and DFT finished it. No distortion of lower symmetry was looked for, except any that an order of spins or orbitals brings, so the crystal may be unstable against one.", "The hull is built from a list of measured and predicted phases of these elements, in the same method. Most of those were relaxed by a learned potential and then loosely by DFT, which in a few left the potential's cell as it was.", "The states at the Fermi level are averaged over about 0.1 eV.", "The formation energy is relative to fcc Sr (ferromagnetic in r²SCAN, unlike the real metal; the moments lower that metal by about 8 meV per Sr atom), hcp Mg, α-Ga and diamond Si.", "Our list of phases has no other structure of this formula, so none was compared."], "values": {"formation_energy_eV_per_atom": -0.408, "energy_above_hull_meV_per_atom": 0, "cohesive_energy_eV_per_atom": 2.95, "band_gap_eV": 0.0, "states_at_fermi_level_per_eV_per_atom": 0.25, "unenhanced_sommerfeld_coefficient_mJ_per_K2_per_mol_of_atoms": 0.6, "density_g_per_cm3": 3.35, "volume_Å3_per_atom": 23.17, "magnetic_order": "none", "dimensions_of_bonding": 3, "is_polar": true, "nearest_neighbours_Å": {"Ga–Si": 2.47, "Mg–Si": 2.77, "Sr–Si": 3.39}, "neighbours": {"Sr": "4 Si at 3.39 Å, 4 Ga at 3.41 Å and 8 Mg (4 at 3.61 and 4 at 3.70 Å)", "Mg": "2 Si at 2.77 Å, 2 Ga at 2.80 Å, 4 Mg at 3.17 Å and 4 Sr (2 at 3.61 and 2 at 3.70 Å)", "Ga": "1 Si at 2.47 Å, 4 Mg at 2.80 Å and 4 Sr at 3.41 Å", "Si": "1 Ga at 2.47 Å, 4 Mg at 2.77 Å and 4 Sr at 3.39 Å"}, "lowest_mixture_of_other_formulas": [{"formula": "Sr5Mg18Si13", "space_group": "P-62m", "share_of_atoms": 0.417, "formation_energy_eV_per_atom": -0.333, "structure_is_by_analogy": true}, {"formula": "SrMg2Ga2", "space_group": "I4/mmm", "share_of_atoms": 0.391, "formation_energy_eV_per_atom": -0.39, "structure_is_from": "OQMD"}, {"formula": "SrMgSi", "space_group": "P4/nmm", "share_of_atoms": 0.104, "formation_energy_eV_per_atom": -0.477, "structure_is_by_analogy": true}, {"formula": "Sr2Ga3Si", "space_group": "Fmmm", "share_of_atoms": 0.087, "formation_energy_eV_per_atom": -0.607, "structure_is_from": "OQMD"}], "energy_above_that_mixture_meV_per_atom": -14}, "structure": {"cell": {"a": 4.479, "c": 11.551}, "sites": [["Sr", "2a", 0, 0, 0], ["Mg", "4b", 0, 0.5, 0.2454], ["Ga", "2a", 0, 0, 0.3903], ["Si", "2a", 0, 0, 0.6042]], "relaxed_in": "r²SCAN", "before_relaxation": {"source": "a calculated one from the Open Quantum Materials Database", "space_group": "I4mm", "cell": {"a": 4.475, "c": 11.658}, "sites": [["Sr", "2a", 0, 0, 0], ["Mg", "4b", 0, 0.5, 0.2453], ["Ga", "2a", 0, 0, 0.391], ["Si", "2a", 0, 0, 0.6055]]}}, "notes_on_the_results": {"notes": ["The relaxed crystal is itself among the listed phases, one from OQMD.", "No moments survive from a start with parallel spins."]}, "run_times": {"relaxation_and_ground_state": ["The learned potential PET-MAD, first guess at the structure, which DFT may not use (5 atoms): 9 s on 4 vCPUs (AMD EPYC).", "r²SCAN single point, 4 runs (5 atoms): from 7 s (256 k-points, light settings) to 12 s (256 k-points, spin-polarised, light settings) on 4 vCPUs (AMD EPYC), summing to 40 s.", "r²SCAN relaxation (5 atoms, 400 k-points, 5 steps): 20 s on 4 vCPUs (AMD EPYC).", "r²SCAN relaxation (5 atoms, 864 k-points, 4 steps): 7 s on 16 vCPUs (AMD EPYC).", "r²SCAN single point with band energies (5 atoms, 400 k-points, bands at 184 k-points): 20 s on 4 vCPUs (AMD EPYC).", "Together these used 7.8 vCPU-minutes."]}}